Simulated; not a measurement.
{"formula": "BaSr2InN", "space_group": "P4/mmm", "property": "electric field gradients and quadrupole couplings", "method": {"name": "r²SCAN+rVV10", "program": "dft", "known_error": "In our tests on 74 crystals, none a known magnet or with a U, 83 quadrupole couplings lay typically 10% from the measured ones, but small ones can be far off, and in four salts with nearly degenerate d orbitals Fe's Mössbauer splittings were mostly 1.6 to 3 times too large."}, "notes": ["The gradients are for atoms at rest. Vzz is the tensor's principal value of largest size. A coupling is the size of eQVzz/h, for the isotope's tabulated quadrupole moment Q (Stone, IAEA, INDC(NDS)-0833, 2021).", "Spin–orbit coupling is left out, which can move the gradients at and beside In. In our tests it moved some heavy elements' by next to nothing, and Bi's in Bi₂Se₃ by over half.", "The remaining notes are on the crystal's structure and ground state.", "r²SCAN+rVV10 can give a metal moments that are too large, or that the real one lacks, and can choose the wrong order."], "caution": "Some of these results are doubtful; see the notes after them.", "structure": {"cell": {"a": 5.244, "c": 5.61}, "sites": [["Ba", "1a", 0, 0, 0], ["Sr", "2e", 0, 0.5, 0.5], ["In", "1c", 0.5, 0.5, 0], ["N", "1b", 0, 0, 0.5]], "relaxed_in": "r²SCAN+rVV10", "starting_structure": "a calculated one from the Alexandria database"}, "values": {"sites": {"Ba": {"Vzz_1e21_V_per_m2": -28.6, "asymmetry": 0.04, "isotope": "137Ba", "quadrupole_coupling_size_MHz": 163, "highest_NQR_line_MHz": 81.7}, "Sr": {"Vzz_1e21_V_per_m2": -21.3, "asymmetry": 0.15, "isotope": "87Sr", "quadrupole_coupling_size_MHz": 157, "highest_NQR_line_MHz": 26.1}, "In": {"Vzz_1e21_V_per_m2": -11.2, "asymmetry": 0.9, "Vzz_axis": "along c", "isotope": "115In", "quadrupole_coupling_size_MHz": 208, "highest_NQR_line_MHz": 32.3}, "N": {"Vzz_1e21_V_per_m2": 0.6, "asymmetry": 0.03, "isotope": "14N", "quadrupole_coupling_size_MHz": 0.294, "highest_NQR_line_MHz": 0.223}}}, "ground_state": {"method": "r²SCAN+rVV10", "program": "dft", "energy_above_hull_meV_per_atom": 76, "magnetic_order": "antiferromagnetic"}, "notes_on_the_results": {"notes": ["By Löwdin's projections, In's p orbital along the axis of Vzz holds 0.92 electrons, and the two across it 0.67 each on average. These counts move charge from anions to cations, so they compare only between sites with like neighbours, and to about 0.03 electron. In our tests such counts followed large changes of a gradient, but not always those of about 10%.", "At Ba, Sr and N, a coarser mesh of k-points may change the gradient by up to a quarter, or by 0.04 × 10²¹ V/m² where it is small.", "The gradients are those of the magnetic state, whose order, uneven filling of the orbitals or slight distortion can give a site a gradient or an asymmetry that the structure's symmetry forbids. Where it makes a site's atoms differ, the largest is given. Vzz runs from −21.3 to −19.2 at Sr. An NQR line leaves out the hyperfine field of that order, which would split it.", "Where the asymmetry is near 1, Vzz's sign and axis say little.", "The remaining notes are on the crystal's structure and ground state.", "In its magnetic order, a distortion strains the crystal by up to 0.8%, which is averaged out in the structure that is given."]}, "run_times": {"this_property": ["r²SCAN+rVV10 single point with electric field gradients, 2 runs (10 atoms, spin-polarised): 61 s (630 k-points) and 79 s (1,296 k-points) on 16 vCPUs (AMD EPYC).", "r²SCAN+rVV10 single point (10 atoms, 294 k-points, spin-polarised): 44 s on 16 vCPUs (AMD EPYC).", "Together these used 49 vCPU-minutes."]}}